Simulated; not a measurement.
{"material": "amorphous P₀.₇Sc₀.₃O₂.₂ on GaN", "family": "amorphous insulators on GaN and silicon carbide", "design": {"channel": "GaN", "host": "P", "guest": "Sc", "share": 0.3, "nitrogen": 0}, "what": "one periodic stack of amorphous P₀.₇Sc₀.₃O₂.₂ and GaN(0001), with two interfaces", "formula": "Ga120Sc11H18N120O88P25", "method": "Quenched from the melt with the learned potential PET-MAD, and partly relaxed in r²SCAN with the channel's inner planes held. The barriers use this stack's line-up, HSE06 edges for the channel, and dielectric-dependent PBE0 edges for the vibrating glass. The channel is two mirrored halves, whose backs are capped with hydrogen and face each other across a gap.", "check_against_measurements": {"summary": "Barriers for holes were compared with 18 photoemission values from three groups, mostly of simple oxides on GaN. A change of insulator within one group's values was 0.63 eV off, against 1.03 eV for predicting no change, but among the metal oxides alone it was hardly better than predicting no change. Barriers for electrons failed the same check (1.6 eV off, no better than no change), and oxynitrides, the interface's own dipole and the other properties are unchecked.", "properties": {"barrier for holes": {"bar": "missed, with an error in a change of 0.63 eV, where 0.5 was allowed and predicting no change gives 1.03", "least_change_taken_as_resolved": "0.65 eV"}}, "failed": {"barrier for electrons": "an error in a change of 1.63 eV, against a bar of 0.50 and 1.60 for predicting no change"}}, "known_limit": "Against 12 measured cases on GaN and SiC, ten of this method's conduction edges were within about 0.8 eV, as often high as low. MgO's was about 3 eV too low, and that of an oxide of Al and Ti 1.5 eV too high. So a change in the barrier for electrons between insulators was no better than predicting none.", "caveats": ["By our own rule, a cell is partly crystallised if its cations' strongest Bragg peak is over half a perfect crystal's. Glassy ones have 0.15 to 0.4 of it, and some lie between.", "The hybrid's gaps of these glasses can miss those of real films by about 2 eV either way. Silica's is 9.9 eV against a measured 8.9 (Afanas'ev and Stesmans, 2000), and MgO's barriers on GaN are 2.3 eV for holes and 0.1 for electrons, against a measured 1.2 and 2.8 (Supardan and colleagues, 2019)."], "quench_ps": 13.8, "partly_crystallised": false, "strongest_bragg_peak_of_the_cations": 0.206, "barriers_ev": {"electrons": 5.786, "holes": 0.141}, "r2scan_gap_at_one_k_point_ev": 0.719, "largest_force_left_ev_angstrom": 0.031, "structure_from_learned_potential": {"lattice_angstrom": [[9.567, 5.524, 0.0], [-9.567, 5.524, 0.0], [0.0, 0.0, 47.822]], "sites_fractional": [["Ga", 0.9975, 0.5008, 0.5846], ["Ga", 0.1664, 0.8347, 0.5888], ["Ga", 0.0028, 0.0012, 0.5888], ["Ga", 0.171, 0.333, 0.5841], ["Ga", 0.3261, 0.6569, 0.5879], ["Ga", 0.3362, 0.1658, 0.587], ["Ga", 0.504, 0.5032, 0.5857], ["Ga", 0.6672, 0.834, 0.5813], ["Ga", 0.5005, 0.0011, 0.5843], ["Ga", 0.6642, 0.331, 0.5864], ["Ga", 0.8336, 0.6693, 0.5851], ["Ga", 0.838, 0.177, 0.5887], ["N", 0.1668, 0.6689, 0.5741], ["N", 0.3304, 0.9966, 0.5727], ["N", 0.168, 0.1634, 0.5736], ["N", 0.3379, 0.5019, 0.5722], ["N", 0.4956, 0.8278, 0.5749], ["N", 0.4995, 0.3349, 0.5731], ["N", 0.6678, 0.6699, 0.5712], ["N", 0.8351, 0.005, 0.5758], ["N", 0.6716, 0.1678, 0.5725], ["N", 0.8284, 0.5001, 0.5727], ["N", 0.0016, 0.8365, 0.5739], ["N", 0.0041, 0.3357, 0.5727], ["Ga", 0.167, 0.6679, 0.5328], ["Ga", 0.3317, 0.9993, 0.5323], ["Ga", 0.1674, 0.1657, 0.5326], ["Ga", 0.3344, 0.5007, 0.5319], ["Ga", 0.4978, 0.8321, 0.5321], ["Ga", 0.4997, 0.3332, 0.5324], ["Ga", 0.6666, 0.6658, 0.531], ["Ga", 0.8356, 0.0027, 0.5327], ["Ga", 0.6682, 0.1676, 0.5322], ["Ga", 0.8319, 0.4996, 0.532], ["Ga", 0.0012, 0.8344, 0.5329], ["Ga", 0.0003, 0.3334, 0.5321], ["N", 0.0, 0.5, 0.519], ["N", 0.1667, 0.8333, 0.519], ["N", 0.0, 0.0, 0.519], ["N", 0.1667, 0.3333, 0.519], ["N", 0.3333, 0.6667, 0.519], ["N", 0.3333, 0.1667, 0.519], ["N", 0.5, 0.5, 0.519], ["N", 0.6667, 0.8333, 0.519], ["N", 0.5, 0.0, 0.519], ["N", 0.6667, 0.3333, 0.519], ["N", 0.8333, 0.6667, 0.519], ["N", 0.8333, 0.1667, 0.519], ["Ga", 0.0, 0.5, 0.4781], ["Ga", 0.1667, 0.8333, 0.4781], ["Ga", 0.0, 0.0, 0.4781], ["Ga", 0.1667, 0.3333, 0.4781], ["Ga", 0.3333, 0.6667, 0.4781], ["Ga", 0.3333, 0.1667, 0.4781], ["Ga", 0.5, 0.5, 0.4781], ["Ga", 0.6667, 0.8333, 0.4781], ["Ga", 0.5, 0.0, 0.4781], ["Ga", 0.6667, 0.3333, 0.4781], ["Ga", 0.8333, 0.6667, 0.4781], ["Ga", 0.8333, 0.1667, 0.4781], ["N", 0.1667, 0.6667, 0.4647], ["N", 0.3333, 1.0, 0.4647], ["N", 0.1667, 0.1667, 0.4647], ["N", 0.3333, 0.5, 0.4647], ["N", 0.5, 0.8333, 0.4647], ["N", 0.5, 0.3333, 0.4647], ["N", 0.6667, 0.6667, 0.4647], ["N", 0.8333, 1.0, 0.4647], ["N", 0.6667, 0.1667, 0.4647], ["N", 0.8333, 0.5, 0.4647], ["N", 0.0, 0.8333, 0.4647], ["N", 1.0, 0.3333, 0.4647], ["Ga", 0.1667, 0.6667, 0.4238], ["Ga", 0.3333, 1.0, 0.4238], ["Ga", 0.1667, 0.1667, 0.4238], ["Ga", 0.3333, 0.5, 0.4238], ["Ga", 0.5, 0.8333, 0.4238], ["Ga", 0.5, 0.3333, 0.4238], ["Ga", 0.6667, 0.6667, 0.4238], ["Ga", 0.8333, 1.0, 0.4238], ["Ga", 0.6667, 0.1667, 0.4238], ["Ga", 0.8333, 0.5, 0.4238], ["Ga", 0.0, 0.8333, 0.4238], ["Ga", 1.0, 0.3333, 0.4238], ["N", 0.0, 0.5, 0.4104], ["N", 0.1667, 0.8333, 0.4104], ["N", 0.0, 0.0, 0.4104], ["N", 0.1667, 0.3333, 0.4104], ["N", 0.3333, 0.6667, 0.4104], ["N", 0.3333, 0.1667, 0.4104], ["N", 0.5, 0.5, 0.4104], ["N", 0.6667, 0.8333, 0.4104], ["N", 0.5, 0.0, 0.4104], ["N", 0.6667, 0.3333, 0.4104], ["N", 0.8333, 0.6667, 0.4104], ["N", 0.8333, 0.1667, 0.4104], ["Ga", 0.0, 0.5, 0.3695], ["Ga", 0.1667, 0.8333, 0.3695], ["Ga", 0.0, 0.0, 0.3695], ["Ga", 0.1667, 0.3333, 0.3695], ["Ga", 0.3333, 0.6667, 0.3695], ["Ga", 0.3333, 0.1667, 0.3695], ["Ga", 0.5, 0.5, 0.3695], ["Ga", 0.6667, 0.8333, 0.3695], ["Ga", 0.5, 0.0, 0.3695], ["Ga", 0.6667, 0.3333, 0.3695], ["Ga", 0.8333, 0.6667, 0.3695], ["Ga", 0.8333, 0.1667, 0.3695], ["N", 0.1667, 0.6667, 0.3561], ["N", 0.3333, 1.0, 0.3561], ["N", 0.1667, 0.1667, 0.3561], ["N", 0.3333, 0.5, 0.3561], ["N", 0.5, 0.8333, 0.3561], ["N", 0.5, 0.3333, 0.3561], ["N", 0.6667, 0.6667, 0.3561], ["N", 0.8333, 1.0, 0.3561], ["N", 0.6667, 0.1667, 0.3561], ["N", 0.8333, 0.5, 0.3561], ["N", 0.0, 0.8333, 0.3561], ["N", 1.0, 0.3333, 0.3561], ["H", 0.3333, 1.0, 0.3348], ["H", 0.1667, 0.1667, 0.3348], ["H", 0.3333, 0.5, 0.3348], ["H", 0.5, 0.8333, 0.3348], ["H", 0.6667, 0.6667, 0.3348], ["H", 0.6667, 0.1667, 0.3348], ["H", 0.8333, 0.5, 0.3348], ["H", 0.0, 0.8333, 0.3348], ["H", 1.0, 0.3333, 0.3348], ["Ga", 0.0006, 0.4978, 0.0021], ["Ga", 0.1609, 0.8251, 0.001], ["Ga", 0.005, 0.0025, 0.0], ["Ga", 0.1699, 0.3296, 0.0008], ["Ga", 0.3362, 0.6657, 0.0009], ["Ga", 0.3336, 0.1644, 0.0014], ["Ga", 0.5, 0.4984, 0.9976], ["Ga", 0.6703, 0.8325, 0.0024], ["Ga", 0.4982, 0.993, 0.0006], ["Ga", 0.6682, 0.3308, 0.0004], ["Ga", 0.8336, 0.6636, 0.9997], ["Ga", 0.8357, 0.1688, 0.002], ["N", 0.1683, 0.6625, 0.0141], ["N", 0.3305, 0.9938, 0.0126], ["N", 0.1686, 0.165, 0.0152], ["N", 0.3344, 0.4985, 0.0129], ["N", 0.5024, 0.8306, 0.0143], ["N", 0.5024, 0.3326, 0.0124], ["N", 0.6679, 0.6627, 0.013], ["N", 0.8383, 0.0029, 0.0133], ["N", 0.6634, 0.1613, 0.0134], ["N", 0.8338, 0.4978, 0.0139], ["N", 0.9978, 0.8326, 0.0131], ["N", 0.0057, 0.3345, 0.0141], ["Ga", 0.1672, 0.6661, 0.0549], ["Ga", 0.3329, 0.9992, 0.0542], ["Ga", 0.1666, 0.1664, 0.0551], ["Ga", 0.3338, 0.4997, 0.054], ["Ga", 0.5002, 0.833, 0.0549], ["Ga", 0.5006, 0.334, 0.0539], ["Ga", 0.6666, 0.6652, 0.0541], ["Ga", 0.8348, 0.0007, 0.0546], ["Ga", 0.6659, 0.166, 0.0545], ["Ga", 0.8332, 0.4999, 0.0547], ["Ga", 0.9994, 0.8334, 0.0543], ["Ga", 0.0016, 0.3339, 0.0549], ["N", 0.0, 0.5, 0.0677], ["N", 0.1667, 0.8333, 0.0677], ["N", 0.0, 0.0, 0.0677], ["N", 0.1667, 0.3333, 0.0677], ["N", 0.3333, 0.6667, 0.0677], ["N", 0.3333, 0.1667, 0.0677], ["N", 0.5, 0.5, 0.0677], ["N", 0.6667, 0.8333, 0.0677], ["N", 0.5, 0.0, 0.0677], ["N", 0.6667, 0.3333, 0.0677], ["N", 0.8333, 0.6667, 0.0677], ["N", 0.8333, 0.1667, 0.0677], ["Ga", 0.0, 0.5, 0.1086], ["Ga", 0.1667, 0.8333, 0.1086], ["Ga", 0.0, 0.0, 0.1086], ["Ga", 0.1667, 0.3333, 0.1086], ["Ga", 0.3333, 0.6667, 0.1086], ["Ga", 0.3333, 0.1667, 0.1086], ["Ga", 0.5, 0.5, 0.1086], ["Ga", 0.6667, 0.8333, 0.1086], ["Ga", 0.5, 0.0, 0.1086], ["Ga", 0.6667, 0.3333, 0.1086], ["Ga", 0.8333, 0.6667, 0.1086], ["Ga", 0.8333, 0.1667, 0.1086], ["N", 0.1667, 0.6667, 0.122], ["N", 0.3333, 1.0, 0.122], ["N", 0.1667, 0.1667, 0.122], ["N", 0.3333, 0.5, 0.122], ["N", 0.5, 0.8333, 0.122], ["N", 0.5, 0.3333, 0.122], ["N", 0.6667, 0.6667, 0.122], ["N", 0.8333, 1.0, 0.122], ["N", 0.6667, 0.1667, 0.122], ["N", 0.8333, 0.5, 0.122], ["N", 0.0, 0.8333, 0.122], ["N", 1.0, 0.3333, 0.122], ["Ga", 0.1667, 0.6667, 0.1629], ["Ga", 0.3333, 1.0, 0.1629], ["Ga", 0.1667, 0.1667, 0.1629], ["Ga", 0.3333, 0.5, 0.1629], ["Ga", 0.5, 0.8333, 0.1629], ["Ga", 0.5, 0.3333, 0.1629], ["Ga", 0.6667, 0.6667, 0.1629], ["Ga", 0.8333, 1.0, 0.1629], ["Ga", 0.6667, 0.1667, 0.1629], ["Ga", 0.8333, 0.5, 0.1629], ["Ga", 0.0, 0.8333, 0.1629], ["Ga", 1.0, 0.3333, 0.1629], ["N", 0.0, 0.5, 0.1763], ["N", 0.1667, 0.8333, 0.1763], ["N", 0.0, 0.0, 0.1763], ["N", 0.1667, 0.3333, 0.1763], ["N", 0.3333, 0.6667, 0.1763], ["N", 0.3333, 0.1667, 0.1763], ["N", 0.5, 0.5, 0.1763], ["N", 0.6667, 0.8333, 0.1763], ["N", 0.5, 0.0, 0.1763], ["N", 0.6667, 0.3333, 0.1763], ["N", 0.8333, 0.6667, 0.1763], ["N", 0.8333, 0.1667, 0.1763], ["Ga", 0.0, 0.5, 0.2172], ["Ga", 0.1667, 0.8333, 0.2172], ["Ga", 0.0, 0.0, 0.2172], ["Ga", 0.1667, 0.3333, 0.2172], ["Ga", 0.3333, 0.6667, 0.2172], ["Ga", 0.3333, 0.1667, 0.2172], ["Ga", 0.5, 0.5, 0.2172], ["Ga", 0.6667, 0.8333, 0.2172], ["Ga", 0.5, 0.0, 0.2172], ["Ga", 0.6667, 0.3333, 0.2172], ["Ga", 0.8333, 0.6667, 0.2172], ["Ga", 0.8333, 0.1667, 0.2172], ["N", 0.1667, 0.6667, 0.2306], ["N", 0.3333, 1.0, 0.2306], ["N", 0.1667, 0.1667, 0.2306], ["N", 0.3333, 0.5, 0.2306], ["N", 0.5, 0.8333, 0.2306], ["N", 0.5, 0.3333, 0.2306], ["N", 0.6667, 0.6667, 0.2306], ["N", 0.8333, 1.0, 0.2306], ["N", 0.6667, 0.1667, 0.2306], ["N", 0.8333, 0.5, 0.2306], ["N", 0.0, 0.8333, 0.2306], ["N", 1.0, 0.3333, 0.2306], ["H", 0.3333, 1.0, 0.2519], ["H", 0.1667, 0.1667, 0.2519], ["H", 0.3333, 0.5, 0.2519], ["H", 0.5, 0.8333, 0.2519], ["H", 0.6667, 0.6667, 0.2519], ["H", 0.6667, 0.1667, 0.2519], ["H", 0.8333, 0.5, 0.2519], ["H", 0.0, 0.8333, 0.2519], ["H", 1.0, 0.3333, 0.2519], ["O", 0.0589, 0.9192, 0.6672], ["Sc", 0.8142, 0.5155, 0.6892], ["O", 0.1988, 0.1847, 0.9197], ["O", 0.7619, 0.5852, 0.7263], ["O", 0.4789, 0.9582, 0.962], ["O", 0.8626, 0.5224, 0.7701], ["P", 0.6991, 0.8719, 0.6749], ["O", 0.0026, 0.657, 0.9176], ["O", 0.9179, 0.8637, 0.8217], ["O", 0.8559, 0.6493, 0.9609], ["P", 0.1951, 0.4806, 0.8828], ["P", 0.9648, 0.7604, 0.8294], ["O", 0.8622, 0.2286, 0.9651], ["O", 0.213, 0.8137, 0.7655], ["O", 0.0345, 0.2463, 0.7765], ["P", 0.3747, 0.505, 0.833], ["P", 0.1217, 0.8149, 0.6592], ["O", 0.6229, 0.9511, 0.6704], ["P", 0.4059, 0.826, 0.9439], ["O", 0.3821, 0.8873, 0.8671], ["Sc", 0.4814, 0.5844, 0.9261], ["O", 0.3937, 0.1651, 0.7842], ["O", 0.3456, 0.8065, 0.817], ["O", 0.3851, 0.6991, 0.762], ["O", 0.0362, 0.4834, 0.8122], ["O", 0.6291, 0.2868, 0.6238], ["O", 0.2128, 0.3462, 0.6215], ["O", 0.8444, 0.363, 0.6672], ["O", 0.0041, 0.6747, 0.6676], ["O", 0.651, 0.0639, 0.7249], ["P", 0.147, 0.0792, 0.8909], ["O", 0.586, 0.9991, 0.8302], ["O", 0.316, 0.4719, 0.6664], ["O", 0.2888, 0.5061, 0.807], ["O", 0.8558, 0.1131, 0.8235], ["O", 0.0482, 0.7512, 0.8019], ["O", 0.5259, 0.8137, 0.9269], ["Sc", 0.4749, 0.9826, 0.694], ["O", 0.0044, 0.0657, 0.8865], ["P", 0.7373, 0.1238, 0.8385], ["P", 0.1812, 0.1676, 0.9516], ["O", 0.0123, 0.0345, 0.6267], ["O", 0.1051, 0.4826, 0.7581], ["O", 0.9624, 0.4898, 0.9597], ["P", 0.4173, 0.9319, 0.8366], ["O", 0.546, 0.5433, 0.6232], ["Sc", 0.0828, 0.3339, 0.8163], ["O", 0.828, 0.306, 0.9189], ["O", 0.6774, 0.7882, 0.6999], ["O", 0.0708, 0.8029, 0.8528], ["P", 0.6785, 0.6411, 0.6401], ["P", 0.8843, 0.5951, 0.7422], ["O", 0.0704, 0.2899, 0.7246], ["P", 0.9267, 0.3669, 0.6425], ["O", 0.3074, 0.8241, 0.9231], ["Sc", 0.8356, 0.4529, 0.8099], ["O", 0.2531, 0.159, 0.8687], ["O", 0.175, 0.2967, 0.9624], ["P", 0.0942, 0.8372, 0.7727], ["O", 0.1004, 0.9747, 0.7773], ["P", 0.5007, 0.149, 0.6347], ["O", 0.7584, 0.267, 0.8324], ["O", 0.7833, 0.0041, 0.9238], ["P", 0.0177, 0.0293, 0.6587], ["Sc", 0.1877, 0.7951, 0.8861], ["O", 0.7484, 0.1049, 0.8699], ["P", 0.4998, 0.2646, 0.7171], ["Sc", 0.2147, 0.6465, 0.7907], ["Sc", 0.9563, 0.0333, 0.7966], ["O", 0.3105, 0.1654, 0.9631], ["P", 0.3722, 0.6699, 0.7316], ["O", 0.4908, 0.5097, 0.9604], ["O", 0.4327, 0.1064, 0.7182], ["O", 0.6867, 0.7357, 0.9185], ["O", 0.2286, 0.4286, 0.8539], ["O", 0.3481, 0.6907, 0.962], ["O", 0.6633, 0.7761, 0.6458], ["O", 0.9521, 0.4833, 0.6216], ["O", 0.8116, 0.6999, 0.6218], ["O", 0.6171, 0.1475, 0.7719], ["O", 0.3854, 0.0477, 0.831], ["P", 0.5452, 0.2434, 0.7766], ["O", 0.9732, 0.7603, 0.7507], ["O", 0.479, 0.636, 0.8458], ["O", 0.2596, 0.8712, 0.6737], ["O", 0.8573, 0.2726, 0.7487], ["O", 0.8735, 0.2265, 0.6266], ["O", 0.2828, 0.6018, 0.6255], ["O", 0.5023, 0.1328, 0.6654], ["O", 0.3137, 0.5081, 0.903], ["O", 0.866, 0.9805, 0.6698], ["O", 0.1783, 0.6057, 0.8782], ["O", 0.6994, 0.3279, 0.9618], ["O", 0.5033, 0.0208, 0.6217], ["O", 0.8467, 0.6109, 0.8328], ["P", 0.0233, 0.3289, 0.7513], ["O", 0.1485, 0.9507, 0.9012], ["P", 0.9849, 0.6517, 0.9481], ["O", 0.563, 0.3198, 0.7479], ["O", 0.0465, 0.034, 0.9614], ["O", 0.339, 0.5305, 0.7216], ["O", 0.6255, 0.3418, 0.6988], ["O", 0.0609, 0.3516, 0.8913], ["P", 0.6905, 0.8587, 0.9332], ["P", 0.7207, 0.1157, 0.7525], ["P", 0.2313, 0.463, 0.6414], ["O", 0.6312, 0.3516, 0.7978], ["O", 0.1403, 0.8285, 0.6267], ["O", 0.3676, 0.1516, 0.6245], ["O", 0.0802, 0.4133, 0.6541], ["O", 0.1144, 0.7532, 0.9648], ["O", 0.6981, 0.8476, 0.9648], ["P", 0.8275, 0.3281, 0.9493], ["O", 0.114, 0.1656, 0.6727], ["O", 0.4064, 0.3871, 0.8292], ["O", 0.3916, 0.7801, 0.7117], ["O", 0.9622, 0.5577, 0.7208], ["Sc", 0.2377, 0.336, 0.6999], ["Sc", 0.3064, 0.1773, 0.8243], ["Sc", 0.8951, 0.1647, 0.8973], ["O", 0.3855, 0.3025, 0.7127], ["O", 0.6943, 0.5771, 0.666], ["O", 0.7667, 0.0303, 0.7688], ["O", 0.1226, 0.1673, 0.8173]]}, "structure_after_r2scan": {"lattice_angstrom": [[9.567, 5.524, 0.0], [-9.567, 5.524, 0.0], [0.0, 0.0, 47.822]], "sites_fractional": [["Ga", 0.9969, 0.501, 0.5851], ["Ga", 0.1652, 0.8346, 0.5894], ["Ga", 0.003, 0.0016, 0.5888], ["Ga", 0.1707, 0.3331, 0.5846], ["Ga", 0.3252, 0.6568, 0.5882], ["Ga", 0.3352, 0.1657, 0.5874], ["Ga", 0.5031, 0.503, 0.5859], ["Ga", 0.6667, 0.8335, 0.5831], ["Ga", 0.4994, 0.0012, 0.5846], ["Ga", 0.6633, 0.3308, 0.5869], ["Ga", 0.8328, 0.6688, 0.5855], ["Ga", 0.8377, 0.1774, 0.5891], ["N", 0.166, 0.669, 0.5742], ["N", 0.3293, 0.9966, 0.5728], ["N", 0.1682, 0.1644, 0.5735], ["N", 0.3374, 0.5021, 0.5723], ["N", 0.4954, 0.828, 0.5751], ["N", 0.4989, 0.3348, 0.5731], ["N", 0.6673, 0.6704, 0.5714], ["N", 0.8344, 0.005, 0.5759], ["N", 0.6711, 0.1678, 0.5727], ["N", 0.8276, 0.4998, 0.5728], ["N", 0.0005, 0.8362, 0.5739], ["N", 0.0039, 0.3359, 0.5728], ["Ga", 0.1669, 0.668, 0.5331], ["Ga", 0.3314, 0.9992, 0.5326], ["Ga", 0.1675, 0.166, 0.5328], ["Ga", 0.3343, 0.5007, 0.5322], ["Ga", 0.4981, 0.832, 0.5326], ["Ga", 0.4996, 0.3332, 0.5327], ["Ga", 0.6666, 0.6662, 0.5314], ["Ga", 0.835, 0.0024, 0.5331], ["Ga", 0.6682, 0.1677, 0.5325], ["Ga", 0.8317, 0.4996, 0.5323], ["Ga", 0.001, 0.8343, 0.5331], ["Ga", 0.0003, 0.3335, 0.5324], ["N", 0.0, 0.5, 0.519], ["N", 0.1667, 0.8333, 0.519], ["N", 0.0, 0.0, 0.519], ["N", 0.1667, 0.3333, 0.519], ["N", 0.3333, 0.6667, 0.519], ["N", 0.3333, 0.1667, 0.519], ["N", 0.5, 0.5, 0.519], ["N", 0.6667, 0.8333, 0.519], ["N", 0.5, 0.0, 0.519], ["N", 0.6667, 0.3333, 0.519], ["N", 0.8333, 0.6667, 0.519], ["N", 0.8333, 0.1667, 0.519], ["Ga", 0.0, 0.5, 0.4781], ["Ga", 0.1667, 0.8333, 0.4781], ["Ga", 0.0, 0.0, 0.4781], ["Ga", 0.1667, 0.3333, 0.4781], ["Ga", 0.3333, 0.6667, 0.4781], ["Ga", 0.3333, 0.1667, 0.4781], ["Ga", 0.5, 0.5, 0.4781], ["Ga", 0.6667, 0.8333, 0.4781], ["Ga", 0.5, 0.0, 0.4781], ["Ga", 0.6667, 0.3333, 0.4781], ["Ga", 0.8333, 0.6667, 0.4781], ["Ga", 0.8333, 0.1667, 0.4781], ["N", 0.1667, 0.6667, 0.4647], ["N", 0.3333, 1.0, 0.4647], ["N", 0.1667, 0.1667, 0.4647], ["N", 0.3333, 0.5, 0.4647], ["N", 0.5, 0.8333, 0.4647], ["N", 0.5, 0.3333, 0.4647], ["N", 0.6667, 0.6667, 0.4647], ["N", 0.8333, 1.0, 0.4647], ["N", 0.6667, 0.1667, 0.4647], ["N", 0.8333, 0.5, 0.4647], ["N", 0.0, 0.8333, 0.4647], ["N", 1.0, 0.3333, 0.4647], ["Ga", 0.1667, 0.6667, 0.4238], ["Ga", 0.3333, 1.0, 0.4238], ["Ga", 0.1667, 0.1667, 0.4238], ["Ga", 0.3333, 0.5, 0.4238], ["Ga", 0.5, 0.8333, 0.4238], ["Ga", 0.5, 0.3333, 0.4238], ["Ga", 0.6667, 0.6667, 0.4238], ["Ga", 0.8333, 1.0, 0.4238], ["Ga", 0.6667, 0.1667, 0.4238], ["Ga", 0.8333, 0.5, 0.4238], ["Ga", 0.0, 0.8333, 0.4238], ["Ga", 1.0, 0.3333, 0.4238], ["N", 0.0, 0.5, 0.4104], ["N", 0.1667, 0.8333, 0.4104], ["N", 0.0, 0.0, 0.4104], ["N", 0.1667, 0.3333, 0.4104], ["N", 0.3333, 0.6667, 0.4104], ["N", 0.3333, 0.1667, 0.4104], ["N", 0.5, 0.5, 0.4104], ["N", 0.6667, 0.8333, 0.4104], ["N", 0.5, 0.0, 0.4104], ["N", 0.6667, 0.3333, 0.4104], ["N", 0.8333, 0.6667, 0.4104], ["N", 0.8333, 0.1667, 0.4104], ["Ga", 0.0, 0.5, 0.3695], ["Ga", 0.1667, 0.8333, 0.3695], ["Ga", 0.0, 0.0, 0.3695], ["Ga", 0.1667, 0.3333, 0.3695], ["Ga", 0.3333, 0.6667, 0.3695], ["Ga", 0.3333, 0.1667, 0.3695], ["Ga", 0.5, 0.5, 0.3695], ["Ga", 0.6667, 0.8333, 0.3695], ["Ga", 0.5, 0.0, 0.3695], ["Ga", 0.6667, 0.3333, 0.3695], ["Ga", 0.8333, 0.6667, 0.3695], ["Ga", 0.8333, 0.1667, 0.3695], ["N", 0.1667, 0.6667, 0.3561], ["N", 0.3333, 1.0, 0.3561], ["N", 0.1667, 0.1667, 0.3561], ["N", 0.3333, 0.5, 0.3561], ["N", 0.5, 0.8333, 0.3561], ["N", 0.5, 0.3333, 0.3561], ["N", 0.6667, 0.6667, 0.3561], ["N", 0.8333, 1.0, 0.3561], ["N", 0.6667, 0.1667, 0.3561], ["N", 0.8333, 0.5, 0.3561], ["N", 0.0, 0.8333, 0.3561], ["N", 1.0, 0.3333, 0.3561], ["H", 0.3333, 1.0, 0.3348], ["H", 0.1667, 0.1667, 0.3348], ["H", 0.3333, 0.5, 0.3348], ["H", 0.5, 0.8333, 0.3348], ["H", 0.6667, 0.6667, 0.3348], ["H", 0.6667, 0.1667, 0.3348], ["H", 0.8333, 0.5, 0.3348], ["H", 0.0, 0.8333, 0.3348], ["H", 1.0, 0.3333, 0.3348], ["Ga", 0.9996, 0.4992, 0.0015], ["Ga", 0.1595, 0.826, 0.0007], ["Ga", 0.0038, 0.0038, 0.9995], ["Ga", 0.1694, 0.331, 0.0006], ["Ga", 0.334, 0.6663, 0.0013], ["Ga", 0.3327, 0.1655, 0.001], ["Ga", 0.4995, 0.5015, 0.9957], ["Ga", 0.6698, 0.8333, 0.0016], ["Ga", 0.4978, 0.9931, 0.9998], ["Ga", 0.6669, 0.3323, 0.0003], ["Ga", 0.832, 0.665, 0.9996], ["Ga", 0.8348, 0.1706, 0.0013], ["N", 0.1657, 0.6635, 0.0144], ["N", 0.3303, 0.9946, 0.0123], ["N", 0.1678, 0.1659, 0.0152], ["N", 0.3346, 0.4996, 0.0127], ["N", 0.5025, 0.8314, 0.0142], ["N", 0.5013, 0.3349, 0.012], ["N", 0.6665, 0.6635, 0.0129], ["N", 0.8375, 0.0047, 0.0131], ["N", 0.6624, 0.1622, 0.0132], ["N", 0.8332, 0.499, 0.014], ["N", 0.9969, 0.8342, 0.0131], ["N", 0.0048, 0.3361, 0.0139], ["Ga", 0.1666, 0.666, 0.0548], ["Ga", 0.3329, 0.9993, 0.0539], ["Ga", 0.1664, 0.1665, 0.0549], ["Ga", 0.3341, 0.4997, 0.0537], ["Ga", 0.5005, 0.8332, 0.0547], ["Ga", 0.5004, 0.3347, 0.0534], ["Ga", 0.6661, 0.6651, 0.0537], ["Ga", 0.8346, 0.0009, 0.0542], ["Ga", 0.6656, 0.1659, 0.0542], ["Ga", 0.8332, 0.5002, 0.0545], ["Ga", 0.9991, 0.8337, 0.054], ["Ga", 0.0016, 0.3342, 0.0546], ["N", 0.0, 0.5, 0.0677], ["N", 0.1667, 0.8333, 0.0677], ["N", 0.0, 0.0, 0.0677], ["N", 0.1667, 0.3333, 0.0677], ["N", 0.3333, 0.6667, 0.0677], ["N", 0.3333, 0.1667, 0.0677], ["N", 0.5, 0.5, 0.0677], ["N", 0.6667, 0.8333, 0.0677], ["N", 0.5, 0.0, 0.0677], ["N", 0.6667, 0.3333, 0.0677], ["N", 0.8333, 0.6667, 0.0677], ["N", 0.8333, 0.1667, 0.0677], ["Ga", 0.0, 0.5, 0.1086], ["Ga", 0.1667, 0.8333, 0.1086], ["Ga", 0.0, 0.0, 0.1086], ["Ga", 0.1667, 0.3333, 0.1086], ["Ga", 0.3333, 0.6667, 0.1086], ["Ga", 0.3333, 0.1667, 0.1086], ["Ga", 0.5, 0.5, 0.1086], ["Ga", 0.6667, 0.8333, 0.1086], ["Ga", 0.5, 0.0, 0.1086], ["Ga", 0.6667, 0.3333, 0.1086], ["Ga", 0.8333, 0.6667, 0.1086], ["Ga", 0.8333, 0.1667, 0.1086], ["N", 0.1667, 0.6667, 0.122], ["N", 0.3333, 1.0, 0.122], ["N", 0.1667, 0.1667, 0.122], ["N", 0.3333, 0.5, 0.122], ["N", 0.5, 0.8333, 0.122], ["N", 0.5, 0.3333, 0.122], ["N", 0.6667, 0.6667, 0.122], ["N", 0.8333, 1.0, 0.122], ["N", 0.6667, 0.1667, 0.122], ["N", 0.8333, 0.5, 0.122], ["N", 0.0, 0.8333, 0.122], ["N", 1.0, 0.3333, 0.122], ["Ga", 0.1667, 0.6667, 0.1629], ["Ga", 0.3333, 1.0, 0.1629], ["Ga", 0.1667, 0.1667, 0.1629], ["Ga", 0.3333, 0.5, 0.1629], ["Ga", 0.5, 0.8333, 0.1629], ["Ga", 0.5, 0.3333, 0.1629], ["Ga", 0.6667, 0.6667, 0.1629], ["Ga", 0.8333, 1.0, 0.1629], ["Ga", 0.6667, 0.1667, 0.1629], ["Ga", 0.8333, 0.5, 0.1629], ["Ga", 0.0, 0.8333, 0.1629], ["Ga", 1.0, 0.3333, 0.1629], ["N", 0.0, 0.5, 0.1763], ["N", 0.1667, 0.8333, 0.1763], ["N", 0.0, 0.0, 0.1763], ["N", 0.1667, 0.3333, 0.1763], ["N", 0.3333, 0.6667, 0.1763], ["N", 0.3333, 0.1667, 0.1763], ["N", 0.5, 0.5, 0.1763], ["N", 0.6667, 0.8333, 0.1763], ["N", 0.5, 0.0, 0.1763], ["N", 0.6667, 0.3333, 0.1763], ["N", 0.8333, 0.6667, 0.1763], ["N", 0.8333, 0.1667, 0.1763], ["Ga", 0.0, 0.5, 0.2172], ["Ga", 0.1667, 0.8333, 0.2172], ["Ga", 0.0, 0.0, 0.2172], ["Ga", 0.1667, 0.3333, 0.2172], ["Ga", 0.3333, 0.6667, 0.2172], ["Ga", 0.3333, 0.1667, 0.2172], ["Ga", 0.5, 0.5, 0.2172], ["Ga", 0.6667, 0.8333, 0.2172], ["Ga", 0.5, 0.0, 0.2172], ["Ga", 0.6667, 0.3333, 0.2172], ["Ga", 0.8333, 0.6667, 0.2172], ["Ga", 0.8333, 0.1667, 0.2172], ["N", 0.1667, 0.6667, 0.2306], ["N", 0.3333, 1.0, 0.2306], ["N", 0.1667, 0.1667, 0.2306], ["N", 0.3333, 0.5, 0.2306], ["N", 0.5, 0.8333, 0.2306], ["N", 0.5, 0.3333, 0.2306], ["N", 0.6667, 0.6667, 0.2306], ["N", 0.8333, 1.0, 0.2306], ["N", 0.6667, 0.1667, 0.2306], ["N", 0.8333, 0.5, 0.2306], ["N", 0.0, 0.8333, 0.2306], ["N", 1.0, 0.3333, 0.2306], ["H", 0.3333, 1.0, 0.2519], ["H", 0.1667, 0.1667, 0.2519], ["H", 0.3333, 0.5, 0.2519], ["H", 0.5, 0.8333, 0.2519], ["H", 0.6667, 0.6667, 0.2519], ["H", 0.6667, 0.1667, 0.2519], ["H", 0.8333, 0.5, 0.2519], ["H", 0.0, 0.8333, 0.2519], ["H", 1.0, 0.3333, 0.2519], ["O", 0.0518, 0.9194, 0.6671], ["Sc", 0.8099, 0.5182, 0.6906], ["O", 0.1976, 0.1873, 0.9197], ["O", 0.7514, 0.5847, 0.7273], ["O", 0.4829, 0.9545, 0.9617], ["O", 0.8531, 0.5219, 0.7709], ["P", 0.7032, 0.8776, 0.6741], ["O", 0.994, 0.6573, 0.9177], ["O", 0.9015, 0.8641, 0.8242], ["O", 0.8504, 0.6503, 0.961], ["P", 0.1869, 0.4767, 0.8855], ["P", 0.947, 0.7596, 0.8317], ["O", 0.8599, 0.2328, 0.9647], ["O", 0.1946, 0.8095, 0.7677], ["O", 0.0269, 0.2466, 0.7775], ["P", 0.3606, 0.4984, 0.8355], ["P", 0.1164, 0.8157, 0.6595], ["O", 0.6204, 0.9502, 0.6705], ["P", 0.3995, 0.8194, 0.9443], ["O", 0.3701, 0.8844, 0.8677], ["Sc", 0.494, 0.5751, 0.9212], ["O", 0.3853, 0.1618, 0.7846], ["O", 0.3374, 0.8054, 0.8177], ["O", 0.3723, 0.6987, 0.7629], ["O", 0.0233, 0.4826, 0.813], ["O", 0.6268, 0.2862, 0.6241], ["O", 0.2109, 0.3483, 0.6218], ["O", 0.8416, 0.3657, 0.6674], ["O", 0.9976, 0.6755, 0.6676], ["O", 0.6445, 0.0596, 0.726], ["P", 0.1368, 0.0739, 0.8919], ["O", 0.5756, 0.0023, 0.8317], ["O", 0.3137, 0.475, 0.6669], ["O", 0.2785, 0.5077, 0.8098], ["O", 0.8454, 0.1231, 0.8243], ["O", 0.0289, 0.7491, 0.8041], ["O", 0.5158, 0.7919, 0.9295], ["Sc", 0.4752, 0.9839, 0.6953], ["O", 0.992, 0.058, 0.8894], ["P", 0.7257, 0.1288, 0.8399], ["P", 0.18, 0.1703, 0.9514], ["O", 0.0232, 0.0434, 0.6261], ["O", 0.0971, 0.4823, 0.7587], ["O", 0.9583, 0.4928, 0.9598], ["P", 0.4057, 0.9304, 0.8372], ["O", 0.5422, 0.5435, 0.6232], ["Sc", 0.0707, 0.3324, 0.8174], ["O", 0.8206, 0.3111, 0.9187], ["O", 0.6937, 0.7967, 0.6988], ["O", 0.0544, 0.8007, 0.8549], ["P", 0.6748, 0.6402, 0.6405], ["P", 0.8743, 0.5981, 0.7436], ["O", 0.0674, 0.2898, 0.7256], ["P", 0.924, 0.3687, 0.6429], ["O", 0.3082, 0.8258, 0.9229], ["Sc", 0.8239, 0.4549, 0.8112], ["O", 0.2361, 0.1504, 0.8687], ["O", 0.1756, 0.2999, 0.9625], ["P", 0.0777, 0.8352, 0.7752], ["O", 0.0882, 0.9748, 0.7799], ["P", 0.4982, 0.1485, 0.6352], ["O", 0.7416, 0.2703, 0.8348], ["O", 0.7608, 0.0047, 0.9251], ["P", 0.0195, 0.0351, 0.6582], ["Sc", 0.1788, 0.7934, 0.8864], ["O", 0.7411, 0.1071, 0.8711], ["P", 0.4963, 0.2644, 0.7176], ["Sc", 0.2021, 0.6439, 0.792], ["Sc", 0.9405, 0.0322, 0.7978], ["O", 0.3083, 0.1659, 0.963], ["P", 0.3643, 0.669, 0.7327], ["O", 0.4955, 0.5186, 0.9585], ["O", 0.4288, 0.1061, 0.7186], ["O", 0.6936, 0.7443, 0.9167], ["O", 0.2136, 0.4215, 0.8564], ["O", 0.3271, 0.6895, 0.9634], ["O", 0.6635, 0.7783, 0.6449], ["O", 0.9498, 0.4841, 0.6217], ["O", 0.8077, 0.6946, 0.6222], ["O", 0.6129, 0.1508, 0.7724], ["O", 0.3693, 0.0427, 0.8318], ["P", 0.5369, 0.2432, 0.7772], ["O", 0.9566, 0.7619, 0.7531], ["O", 0.4662, 0.6235, 0.8501], ["O", 0.2543, 0.8728, 0.6738], ["O", 0.8514, 0.2704, 0.7485], ["O", 0.8705, 0.2286, 0.6268], ["O", 0.2787, 0.6021, 0.6256], ["O", 0.5007, 0.1322, 0.6658], ["O", 0.3114, 0.5095, 0.9047], ["O", 0.8657, 0.9914, 0.6666], ["O", 0.167, 0.5997, 0.8809], ["O", 0.6952, 0.3304, 0.9619], ["O", 0.4998, 0.0203, 0.6219], ["O", 0.8292, 0.6097, 0.8348], ["P", 0.0176, 0.3286, 0.752], ["O", 0.1431, 0.9498, 0.9033], ["P", 0.9799, 0.6542, 0.9481], ["O", 0.5525, 0.3194, 0.7485], ["O", 0.0444, 0.0373, 0.9612], ["O", 0.3354, 0.5308, 0.7228], ["O", 0.6246, 0.3395, 0.6998], ["O", 0.0577, 0.3479, 0.8961], ["P", 0.6853, 0.8557, 0.9333], ["P", 0.715, 0.116, 0.7535], ["P", 0.2286, 0.4643, 0.642], ["O", 0.6209, 0.3526, 0.7984], ["O", 0.1356, 0.8293, 0.6268], ["O", 0.3658, 0.1523, 0.6248], ["O", 0.0773, 0.4141, 0.6544], ["O", 0.1093, 0.7579, 0.9645], ["O", 0.7067, 0.8422, 0.9645], ["P", 0.823, 0.3312, 0.949], ["O", 0.1154, 0.1698, 0.6726], ["O", 0.3897, 0.3796, 0.8304], ["O", 0.3902, 0.7793, 0.7122], ["O", 0.9575, 0.5674, 0.7221], ["Sc", 0.2351, 0.3382, 0.7008], ["Sc", 0.2897, 0.1709, 0.8241], ["Sc", 0.8864, 0.1615, 0.8984], ["O", 0.3833, 0.3025, 0.7115], ["O", 0.6868, 0.5752, 0.6664], ["O", 0.7609, 0.0313, 0.7702], ["O", 0.1069, 0.1652, 0.8188]]}, "definitions": "The barrier for holes is the channel's valence edge less the insulator's, and that for electrons is the insulator's conduction edge less the channel's. By our own rule, the glass's valence edge passes over one filled level for every 20 anions, which in oxides usually puts it 0.2 to 0.7 eV under the highest, and with nitrogen can put it further. Its conduction edge passes over up to as many empty levels that are spread over fewer than ten atoms.", "run_times": ["r²SCAN and HSE06 on the channel's crystal (4 atoms): 11 s on 16 vCPUs (Intel Xeon).", "melt, quench and vibrations of the glass with PET-MAD, 6 runs (109 atoms): 4,209 to 4,578 s each on 4 vCPUs (AMD EPYC).", "r²SCAN relaxation of the glass in the DFT code, 5 runs (109 atoms): 296 to 672 s each on 16 vCPUs (AMD EPYC, Intel Xeon).", "levels of the glass in the DFT code, once with HSE06 and twice with dielectric-dependent PBE0, 5 runs (109 atoms): 243 to 1,082 s each on 16 vCPUs (AMD EPYC, Intel Xeon).", "r²SCAN relaxation of the glass in the DFT code, with no result: 1,463 s on 16 vCPUs (AMD EPYC).", "melt and quench of the insulator on the channel with PET-MAD, 10 runs (292 atoms): 1,144 to 2,740 s each on 16 vCPUs (AMD EPYC).", "r²SCAN relaxation of the stack in the DFT code, 10 runs (382 atoms): 506 to 1,544 s each on 16 vCPUs (Intel Xeon)."]}